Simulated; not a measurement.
{"material": "amorphous SiO₂/largely crystalline HfO₂ with an oxide layer of 50% Mo and 50% Ti", "family": "dipole layers between amorphous silica and largely crystalline hafnia", "design": {"dopant": "Mo", "codopant": "Ti", "share": 50}, "added_cations_1e14_per_cm2": {"Mo": 3.63, "Ti": 3.63}, "method": "Learned potentials made this structure. NEP89 quenched the two films, and PET-MAD relaxed them, and then, with every mass set to 25 u, melted the middle of the stack at 5000 K, held it at 3200 K for 4.5 ps, cooled it to 1400 K in 9 ps and then to 100 K, and relaxed it. r²SCAN at 500 eV (PAW, Γ point, dipole correction) then relaxed it for up to 12 steps, towards 0.12 eV/Å. Atoms tagged 0 stayed where the potentials put them, and those tagged 2 moved as one body. The undoped stacks' and crystalline oxides' values were calculated beforehand in the DFT code, with the same PAW files. A threshold shift is the vacuum step of a blank, which is the same stack with a layer of HfO₂, less this stack's.", "check_against_measurements": "This method missed its check: for six elements, differences between mean shifts were 0.32 V off, where 0.25 was allowed and predicting no change gives 0.44. That supports a large change's direction, and not its size. The other quantities are unchecked. No measured shift was compared for Mo. Measured with Ti alone, in other stacks: about +0.25 V for 1 nm of its oxide (Maeng et al., Applied Physics Letters 96, 082905, 2010).", "limits": "There is no silicon channel, gate metal or fixed charge, and the layer was put at the interface by hand. The potentials have no explicit long-range electrostatics. PET-MAD's energies favour large dipoles more than r²SCAN's do, so it probably exaggerates differences between layers. The slab's free faces can set its gap. The melt's height is fixed by an assumed volume for each oxide, which the added thickness mostly repeats.", "note": "This is one small glass. Its step scatters from glass to glass by 0.6 to 1.2 V, depending on the layer, so only the mean of many is a prediction. A state's shares are as the DFT code divides it among the atoms, and another division would give other shares.", "zero_of_the_shifts": "The blank only adds HfO₂ to HfO₂, which should shift nothing, yet its vacuum step lies 0.26 ± 0.05 V from that of the stack with no layer, for an unknown cause. So the zero of these shifts is unsure by about that much, and those from the blank were mostly more negative than the measured ones.", "threshold_shift_of_all_cells_V": {"mean": -0.268, "standard_error": 0.067, "cells": 127, "mean_from_the_stack_with_no_layer": -0.002}, "r2SCAN": {"vacuum_step_hafnia_less_silica_eV": -1.159, "slab_gap_eV": 2.165, "highest_filled_state_shares": {"Si": 0.0, "O": 0.96, "Hf": 0.04, "Mo": 0.0, "Ti": 0.0}, "lowest_empty_state_shares": {"Si": 0.0, "O": 0.4, "Hf": 0.02, "Mo": 0.53, "Ti": 0.04}, "threshold_shift_V": -0.774, "largest_force_left_eV_per_angstrom": 0.081, "dopants": {"Mo": {"effective_coordination_number": 3.93, "oxygen_bond_angstrom": 1.786, "share_of_its_oxygens_on_Si": 0.12, "share_of_its_oxygens_on_Hf": 0.5}, "Ti": {"effective_coordination_number": 4.31, "oxygen_bond_angstrom": 1.862, "share_of_its_oxygens_on_Si": 0.41, "share_of_its_oxygens_on_Hf": 0.24}}, "Si_O_Si_bridges": 42, "oxygens_on_one_Si": 12, "O_O_bonds": 0}, "structure_from_the_learned_potentials": {"cell_angstrom": [10.5, 10.5, 30.0], "elements": "Si O O O O Si Si O O O Si O Si O O Si Si O Si Si O O O O O O O Si O O Si O O O O O O O Si O Si Si O O Si O Si O O O O Si O O O O Si O O O Si O O Si O O Si O O Si Si Si O Hf Hf O O O O O O O O Hf O Hf O O O O O Hf O Hf O Hf O O O O O Hf Hf O O Hf Hf O O O O O Hf Hf O O O O Hf Hf O O O O Hf Hf O O O O Hf Hf O O Hf Hf O Hf Hf O O O Hf O O O O O O O O Mo O O O O Mo O O O O O Mo Mo Ti O Ti Ti O O O Ti", "tags": "0000010110110111001010101011001011000011011001010110110111100001101001002212221211111122212121211221211122121112221111221221121112222221122122111111111111111111111111111111", "positions_angstrom": [[2.89, 8.423, 5.889], [7.888, 6.806, 6.238], [8.286, 2.009, 7.216], [9.665, 8.575, 5.741], [4.387, 8.602, 5.314], [0.55, 4.334, 17.089], [6.776, 9.222, 8.771], [4.158, 3.397, 10.053], [3.038, 5.724, 14.347], [8.072, 8.752, 7.907], [0.454, 8.856, 13.542], [0.606, 7.788, 14.746], [1.938, 3.24, 6.956], [6.368, 10.019, 11.778], [8.238, 1.54, 11.654], [9.089, 4.995, 9.971], [1.843, 8.073, 8.43], [3.144, 2.26, 6.477], [8.711, 7.157, 12.243], [1.388, 6.0, 6.431], [6.056, 1.873, 10.549], [4.971, 0.527, 5.724], [1.576, 1.613, 17.412], [1.742, 9.541, 5.532], [7.93, 4.15, 10.804], [8.966, 5.626, 8.426], [9.313, 6.274, 10.991], [7.871, 3.098, 12.067], [0.643, 9.047, 7.889], [0.4, 2.81, 6.652], [0.785, 2.665, 9.434], [2.182, 4.626, 6.193], [4.341, 8.268, 11.791], [10.359, 5.799, 16.994], [7.006, 9.18, 5.479], [5.868, 2.868, 6.168], [1.496, 6.551, 7.963], [10.315, 5.756, 6.134], [2.695, 8.091, 11.567], [6.088, 8.239, 9.835], [8.16, 8.385, 6.313], [7.078, 0.686, 10.904], [7.446, 0.001, 9.503], [10.125, 0.452, 6.262], [8.85, 5.644, 6.802], [3.872, 1.852, 12.227], [0.329, 9.528, 6.351], [2.236, 8.267, 10.0], [4.987, 1.571, 8.228], [10.269, 3.856, 9.882], [2.286, 6.585, 11.969], [9.874, 1.693, 7.233], [1.748, 2.174, 10.645], [9.711, 8.407, 12.533], [2.157, 7.042, 5.454], [7.131, 7.527, 12.01], [5.936, 8.486, 11.433], [2.696, 4.109, 12.186], [0.151, 10.281, 14.315], [5.635, 9.435, 7.644], [4.702, 1.822, 6.635], [6.578, 3.609, 8.53], [3.113, 8.473, 7.506], [2.16, 5.37, 13.0], [5.776, 5.79, 14.353], [1.97, 3.516, 8.541], [3.12, 2.877, 11.235], [10.328, 1.296, 8.718], [8.047, 4.34, 6.338], [5.435, 2.691, 9.326], [7.188, 3.207, 7.06], [5.518, 9.542, 6.031], [3.508, 2.063, 22.858], [0.007, 0.593, 24.252], [3.613, 9.229, 20.466], [7.004, 2.063, 22.863], [5.253, 4.55, 24.628], [5.259, 6.992, 24.679], [4.337, 9.185, 18.52], [5.26, 9.8, 24.624], [5.91, 5.869, 19.562], [5.339, 8.402, 21.089], [8.816, 8.361, 21.101], [4.826, 0.585, 18.043], [8.085, 4.943, 15.555], [10.331, 4.54, 20.493], [0.005, 4.591, 22.671], [0.002, 7.314, 22.866], [0.013, 9.842, 22.667], [6.75, 0.836, 18.438], [1.76, 9.797, 24.622], [5.182, 4.057, 18.844], [3.505, 4.592, 22.673], [2.975, 5.743, 20.828], [0.006, 2.066, 22.865], [7.4, 7.038, 20.626], [1.745, 8.722, 21.002], [3.506, 7.312, 22.869], [8.754, 4.55, 24.627], [8.744, 5.722, 20.243], [7.01, 7.31, 22.86], [2.096, 2.17, 19.414], [5.301, 7.413, 18.339], [1.14, 6.032, 20.597], [1.76, 1.739, 24.675], [3.508, 0.593, 24.25], [10.493, 7.784, 16.734], [8.752, 6.995, 24.686], [6.23, 9.69, 16.763], [4.231, 2.954, 14.936], [8.957, 3.064, 21.044], [3.512, 9.837, 22.668], [7.006, 5.844, 24.255], [8.754, 3.18, 23.154], [6.516, 6.812, 16.724], [1.701, 1.745, 14.997], [3.977, 0.425, 16.211], [10.05, 8.764, 18.541], [7.005, 0.595, 24.254], [8.755, 8.43, 23.151], [3.634, 0.722, 19.789], [1.753, 4.547, 24.627], [8.76, 9.803, 24.619], [3.403, 4.248, 19.659], [8.14, 9.673, 17.905], [1.755, 8.428, 23.151], [7.605, 2.05, 15.588], [9.032, 3.531, 13.14], [1.31, 9.556, 16.577], [5.254, 1.744, 24.681], [5.255, 3.183, 23.153], [5.259, 8.428, 23.152], [1.75, 6.989, 24.681], [7.006, 9.84, 22.67], [0.001, 5.843, 24.257], [7.812, 1.957, 19.858], [1.537, 3.275, 21.049], [1.757, 3.181, 23.151], [3.503, 5.842, 24.258], [3.979, 2.505, 17.889], [8.754, 1.743, 24.68], [7.007, 4.588, 22.672], [10.408, 9.602, 20.392], [6.024, 2.888, 20.149], [9.52, 0.562, 16.786], [10.05, 3.516, 16.002], [8.664, 8.362, 16.367], [3.605, 7.181, 19.659], [6.285, 3.822, 17.134], [8.525, 2.966, 18.266], [6.474, 3.151, 12.885], [7.91, 3.37, 16.583], [0.598, 3.813, 18.642], [7.106, 8.188, 18.951], [1.809, 9.016, 12.584], [0.684, 5.108, 13.593], [3.294, 6.408, 16.036], [8.615, 6.329, 13.69], [2.079, 4.234, 16.466], [4.132, 7.946, 15.743], [2.042, 7.016, 17.038], [5.57, 0.517, 14.13], [6.974, 6.77, 15.015], [0.625, 0.551, 16.025], [5.083, 2.151, 13.554], [6.438, 8.369, 14.469], [5.176, 9.744, 15.35], [2.932, 2.491, 16.139], [4.358, 5.694, 17.292], [0.909, 0.754, 19.98], [8.743, 0.179, 19.74], [9.609, 4.666, 14.343]]}, "structure_after_r2SCAN": {"cell_angstrom": [10.5, 10.5, 30.0], "elements": "Si O O O O Si Si O O O Si O Si O O Si Si O Si Si O O O O O O O Si O O Si O O O O O O O Si O Si Si O O Si O Si O O O O Si O O O O Si O O O Si O O Si O O Si O O Si Si Si O Hf Hf O O O O O O O O Hf O Hf O O O O O Hf O Hf O Hf O O O O O Hf Hf O O Hf Hf O O O O O Hf Hf O O O O Hf Hf O O O O Hf Hf O O O O Hf Hf O O Hf Hf O Hf Hf O O O Hf O O O O O O O O Mo O O O O Mo O O O O O Mo Mo Ti O Ti Ti O O O Ti", "tags": "0000010110110111001010101011001011000011011001010110110111100001101001002212221211111122212121211221211122121112221111221221121112222221122122111111111111111111111111111111", "positions_angstrom": [[2.89, 8.423, 5.889], [7.888, 6.806, 6.238], [8.286, 2.009, 7.216], [9.665, 8.575, 5.741], [4.387, 8.602, 5.314], [0.697, 4.312, 16.915], [6.776, 9.222, 8.771], [4.172, 3.36, 10.044], [3.18, 5.719, 14.175], [8.072, 8.752, 7.907], [0.528, 8.822, 13.417], [0.658, 7.733, 14.594], [1.938, 3.24, 6.956], [6.411, 9.979, 11.727], [8.283, 1.522, 11.612], [9.14, 4.976, 9.939], [1.843, 8.073, 8.43], [3.144, 2.26, 6.477], [8.804, 7.154, 12.141], [1.388, 6.0, 6.431], [6.09, 1.85, 10.534], [4.971, 0.527, 5.724], [1.741, 1.555, 17.221], [1.742, 9.541, 5.532], [7.974, 4.144, 10.754], [8.966, 5.626, 8.426], [9.42, 6.251, 10.93], [7.95, 3.089, 12.01], [0.643, 9.047, 7.889], [0.4, 2.81, 6.652], [0.804, 2.631, 9.423], [2.182, 4.626, 6.193], [4.414, 8.205, 11.768], [10.5, 5.769, 16.876], [7.006, 9.18, 5.479], [5.868, 2.868, 6.168], [1.496, 6.551, 7.963], [10.315, 5.756, 6.134], [2.781, 8.035, 11.503], [6.099, 8.203, 9.794], [8.16, 8.385, 6.313], [7.116, 0.667, 10.884], [7.47, -0.007, 9.48], [10.125, 0.452, 6.262], [8.85, 5.644, 6.802], [3.919, 1.753, 12.168], [0.329, 9.528, 6.351], [2.283, 8.288, 9.97], [4.987, 1.571, 8.228], [10.304, 3.832, 9.862], [2.372, 6.506, 11.803], [9.874, 1.693, 7.233], [1.772, 2.101, 10.609], [9.786, 8.418, 12.401], [2.157, 7.042, 5.454], [7.23, 7.497, 11.899], [5.997, 8.443, 11.391], [2.737, 4.017, 12.152], [0.249, 10.252, 14.168], [5.635, 9.435, 7.644], [4.702, 1.822, 6.635], [6.578, 3.609, 8.53], [3.113, 8.473, 7.506], [2.253, 5.337, 12.887], [5.914, 5.781, 14.237], [1.97, 3.516, 8.541], [3.147, 2.786, 11.205], [10.328, 1.296, 8.718], [8.047, 4.34, 6.338], [5.455, 2.678, 9.323], [7.188, 3.207, 7.06], [5.518, 9.542, 6.031], [3.647, 1.99, 22.631], [0.146, 0.519, 24.024], [3.735, 9.216, 20.254], [7.142, 1.989, 22.635], [5.392, 4.476, 24.4], [5.397, 6.918, 24.451], [4.516, 9.184, 18.33], [5.398, 9.726, 24.397], [6.022, 5.828, 19.404], [5.45, 8.339, 20.858], [8.966, 8.289, 20.877], [4.979, 0.572, 17.84], [8.236, 4.977, 15.467], [10.485, 4.473, 20.28], [0.143, 4.517, 22.444], [0.141, 7.24, 22.638], [0.152, 9.768, 22.439], [6.907, 0.826, 18.229], [1.899, 9.723, 24.395], [5.303, 4.02, 18.657], [3.644, 4.518, 22.445], [3.148, 5.743, 20.632], [0.144, 1.992, 22.637], [7.552, 6.97, 20.42], [1.878, 8.657, 20.783], [3.645, 7.238, 22.641], [8.892, 4.477, 24.399], [8.896, 5.657, 20.023], [7.149, 7.236, 22.632], [2.26, 2.114, 19.222], [5.423, 7.391, 18.198], [1.31, 5.95, 20.425], [1.899, 1.665, 24.447], [3.647, 0.519, 24.022], [10.614, 7.745, 16.582], [8.891, 6.921, 24.458], [6.381, 9.69, 16.571], [4.383, 2.946, 14.821], [9.108, 3.009, 20.826], [3.651, 9.763, 22.44], [7.145, 5.77, 24.028], [8.893, 3.107, 22.926], [6.635, 6.804, 16.597], [1.821, 1.719, 14.816], [4.109, 0.391, 16.023], [10.183, 8.728, 18.352], [7.144, 0.521, 24.026], [8.894, 8.356, 22.923], [3.812, 0.709, 19.6], [1.892, 4.473, 24.399], [8.899, 9.73, 24.391], [3.543, 4.226, 19.484], [8.273, 9.634, 17.729], [1.894, 8.354, 22.923], [7.8, 2.062, 15.415], [9.151, 3.51, 13.037], [1.441, 9.512, 16.405], [5.392, 1.67, 24.454], [5.394, 3.109, 22.926], [5.398, 8.355, 22.924], [1.888, 6.915, 24.453], [7.145, 9.766, 22.442], [0.14, 5.769, 24.029], [7.926, 1.906, 19.69], [1.671, 3.178, 20.836], [1.895, 3.107, 22.924], [3.642, 5.768, 24.031], [4.114, 2.484, 17.699], [8.893, 1.669, 24.453], [7.146, 4.514, 22.444], [10.549, 9.555, 20.198], [6.142, 2.85, 19.963], [9.67, 0.53, 16.645], [10.185, 3.51, 15.842], [8.782, 8.303, 16.193], [3.699, 7.177, 19.422], [6.405, 3.798, 16.941], [8.676, 2.944, 18.114], [6.558, 3.184, 12.818], [8.05, 3.363, 16.449], [0.766, 3.747, 18.446], [7.245, 8.155, 18.77], [1.913, 8.95, 12.526], [0.779, 5.132, 13.498], [3.442, 6.381, 15.87], [8.724, 6.321, 13.572], [2.214, 4.218, 16.273], [4.261, 7.927, 15.566], [2.17, 6.977, 16.843], [5.776, 0.534, 14.008], [7.113, 6.762, 14.901], [0.757, 0.508, 15.855], [5.191, 2.128, 13.44], [6.579, 8.354, 14.311], [5.327, 9.724, 15.172], [3.042, 2.464, 15.957], [4.486, 5.662, 17.134], [1.093, 0.671, 19.751], [8.879, 0.14, 19.568], [9.711, 4.673, 14.225]]}, "run_times": ["melt and quench of 2 cells with the learned potential PET-MAD, 64 runs (172 atoms): 2,129 to 6,232 s each on 4 vCPUs (AMD EPYC, Intel Xeon).", "r²SCAN relaxation, 128 runs (172 atoms): 163 to 1,168 s each on 16 vCPUs (AMD EPYC, Intel Xeon).", "HSE06 single point, 4 runs (172 atoms): 788 to 1,011 s each on 16 vCPUs (AMD EPYC)."]}